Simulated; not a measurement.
{"formula": "LiNiAcF6", "space_group": "P312", "property": "effective masses", "method": {"name": "r²SCAN+U without spin–orbit coupling or phonons, as the bare bands' conductivity masses, averaged over each edge's carriers at 300 K", "program": "The DFT code and BoltzTraP2 26.3.1"}, "notes": ["A carrier's mass is the harmonic mean over directions.", "The distance to the next band is the least at one k-point, among the states within 0.1 eV of the edge.", "A density-of-states mass is that of one band with both spins which would hold as many carriers.", "Spin–orbit coupling on its heavy atoms can change the masses markedly.", "The moments are held in their order, which a real crystal may have lost at 300 K. Another order, even of nearly the same energy, can halve or double a heavy mass.", "These masses can depend strongly on the U, and with the same U two codes differed by a quarter in one of our tests. Real carriers in such a crystal may hop as small polarons, which are left out.", "Coordinates of k are in the reciprocal axes of the conventional cell.", "The remaining notes are on the crystal's structure and ground state.", "In our tests on five chlorides and bromides, the gap in r²SCAN with a U was up to 1.5 eV too narrow. We have tested no fluoride, whose gap may be several eV too narrow.", "r²SCAN+U can choose the wrong magnetic order, or give one to a crystal that really has none."], "caution": "Some of these results are doubtful; see the notes after them.", "structure": {"cell": {"a": 5.217, "c": 5.28}, "sites": [["Li", "1a", 0, 0, 0], ["Ni", "1c", "1/3", "2/3", 0], ["Ac", "1f", "2/3", "1/3", 0.5], ["F", "6l", 0.0374, 0.3362, 0.2168]], "relaxed_in": "r²SCAN+U (U = 2.4 eV on Ni)", "starting_structure": "a calculated one from the Alexandria database"}, "values": {"electron_mass_mₑ": 24, "electron_masses_by_direction_mₑ": {"in the ab plane": 36, "along c": 14}, "electron_density_of_states_mass_mₑ": 18, "effective_density_of_conduction_states_at_300_K_per_cm3": 1.9e+21, "conduction_bottom_at": "L", "distance_to_the_next_conduction_band_of_its_spin_eV": 0.0, "distance_to_the_conduction_bottom_of_the_other_spin_eV": 0.47, "hole_mass_mₑ": 20, "hole_masses_by_direction_mₑ": {"in the ab plane": 31, "along c": 12}, "hole_density_of_states_mass_mₑ": 15, "effective_density_of_valence_states_at_300_K_per_cm3": 1.4e+21, "valence_top_at": "near k = (0.66, −0.33, 0.38)", "distance_to_the_next_valence_band_of_its_spin_eV": 0.0, "distance_to_the_valence_top_of_the_other_spin_eV": 0.15}, "ground_state": {"method": "r²SCAN+U", "program": "dft", "energy_above_hull_meV_per_atom": 75, "magnetic_order": "ferromagnetic", "kind_of_order_is_decided_in_this_method": false}, "notes_on_the_results": {"notes": ["The remaining notes are on the crystal's structure and ground state.", "The magnetic order is undecided, since the lowest states are too close to rank with confidence.", "The gap depends on the order: in r²SCAN+U and on the same k-points, another state, with opposed spins and no net moment, has a gap that is 0.05 eV wider."], "on_the_method": {"known_error": "We have no test on magnets or on bands as narrow as its electrons' and holes', whose masses depend strongly on the functional and the U, and whose real carriers often hop as small polarons."}}, "run_times": {"this_property": ["r²SCAN+U single point with band energies, 4 runs (9 atoms, 384 k-points, spin-polarised): from 26 s (bands at 97 k-points) to 47 s (bands at 320 k-points) on 16 vCPUs, summing to 2.3 min.", "r²SCAN+U single point with band energies (9 atoms, 384 k-points, bands at 1 k-point, spin-polarised): 61 s on 4 vCPUs (Intel Xeon).", "BoltzTraP2, band interpolation and Boltzmann transport (9 atoms, 8 bands, 134 irreducible k-points): 5 s on 4 vCPUs (AMD EPYC).", "Together these used 41 vCPU-minutes."]}}